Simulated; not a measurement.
{"formula": "BP", "space_group": "F-43m", "property": "Bader charges", "method": {"name": "r²SCAN, with Bader's analysis of the density", "program": "our DFT code", "known_error": "In our tests on over 100 crystals, our DFT code's and VASP's mean charges of an element differed by 0.01 e in the median, and by about 0.3 e at most, in perchlorates, where our DFT code's match a calculation with all the electrons."}, "notes": ["A Bader charge is not an oxidation state: in a salt it's usually smaller, and in an alloy it also counts how the atoms share the space.", "Our own script averages the atoms' charges, and gives any maximum of the density on a bond between two like atoms of a non-metal or metalloid to those atoms.", "The remaining notes are on the crystal's structure and ground state.", "The gap in r²SCAN is typically 20 to 30% too narrow, by our tests."], "values": {"mean_charges_e": {"B": 0.64, "P": -0.64}, "mean_basin_volumes_Å3": {"B": 6.5, "P": 16.9}}, "structure": {"cell": {"a": 4.537}, "sites": [["B", "4a", 0, 0, 0], ["P", "4c", 0.25, 0.25, 0.25]], "relaxed_in": "r²SCAN", "starting_structure": "a measured one from the Crystallography Open Database"}, "ground_state": {"method": "r²SCAN", "program": "our DFT code", "energy_above_hull_meV_per_atom": 0, "magnetic_order": "none"}, "run_times": {"this_property": ["Our DFT code, r²SCAN single point with Bader charges (2 atoms, 12×12×12 k-mesh): 3 s on 4 vCPUs (AMD EPYC)."]}}